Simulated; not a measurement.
{"formula": "La5BiSb4", "space_group": "Immm", "property": "Mössbauer parameters", "of": {"nucleus": "121Sb"}, "method": {"name": "r²SCAN+rVV10", "program": "dft", "known_error": "In our tests its isomer shifts missed 16 measured ones by 0.5 mm/s on average, and its quadrupole couplings missed 83 measured ones of various elements, three of them Sb's, by 10% in the median."}, "notes": ["The parameters are for atoms at rest. Velocities are for the γ ray of 37.13 keV. The coupling is eQVzz, for the ground level's tabulated quadrupole moment Q of −543 mb (Stone, IAEA, INDC(NDS)-0833, 2021). A site's number counts its element's sites in the structure's order.", "The isomer shift is against InSb, from the density at the nucleus by a straight line that is fitted to the measured shifts of 16 sites. In our tests that line put InSb itself at +0.47 mm/s, and not at zero. How well it ranks similar crystals hasn't been tested.", "Spin–orbit coupling is left out, which can move the gradients at and beside Bi and Sb. In our tests it moved some heavy elements' by next to nothing, and Bi's in Bi₂Se₃ by over half."], "caution": "Some of these results are doubtful; see the notes after them.", "structure": {"cell": {"a": 4.631, "b": 6.549, "c": 23.159}, "sites": [["La", "2a", 0, 0, 0], ["La", "4i", 0, 0, 0.1997], ["La", "4i", 0, 0, 0.3982], ["Bi", "2d", 0.5, 0, 0.5], ["Sb", "4j", 0.5, 0, 0.1], ["Sb", "4j", 0.5, 0, 0.2993]], "relaxed_in": "r²SCAN+rVV10", "starting_structure": "a calculated one from the Alexandria database"}, "values": {"sites": {"Sb1": {"isomer_shift_mm_per_s": 1.06, "quadrupole_coupling_mm_per_s": 0.03}, "Sb2": {"isomer_shift_mm_per_s": 1.06, "quadrupole_coupling_mm_per_s": -0.14, "Vzz_1e21_V_per_m2": 0.32, "asymmetry": 0.24, "Vzz_axis": "along b (towards a neighbouring La)"}}, "mean_isomer_shift_mm_per_s": 1.06}, "ground_state": {"method": "r²SCAN+rVV10", "program": "dft", "energy_above_hull_meV_per_atom": 1, "magnetic_order": "none"}, "notes_on_the_results": {"notes": ["At Sb1, a coarser mesh of k-points changes the quadrupole coupling by 0.02 mm/s.", "So its gradient, in 10²¹ V/m², isn't given as a value: Vzz = −0.059 along c and η = 0.90.", "At Sb2, a coarser mesh of k-points changes the quadrupole coupling by 0.02 mm/s.", "By Löwdin's projections, Sb1's valence shell holds 1.56 s and 3.93 p electrons, of which the p orbital along the axis of Vzz holds 1.31 electrons, and the two across it 1.31 each on average; Sb2's valence shell holds 1.55 s and 3.92 p electrons, of which the p orbital along the axis of Vzz holds 1.31 electrons, and the two across it 1.31 each on average. These counts move charge from anions to cations, so they compare only between sites with like neighbours, and to about 0.03 electron. In our tests an imbalance of under 0.2 electron followed the gradient poorly. In a few test crystals an s electron was worth about −19 mm/s of shift, and a p electron +1.", "The remaining notes are on the crystal's structure and ground state.", "Spin–orbit coupling takes the ground state's density of states at the Fermi level from 0.08 to 0.11 per eV per atom."]}, "run_times": {"this_property": ["r²SCAN+rVV10 single point with electric field gradients, 2 runs (10 atoms): 17 s (560 k-points) and 33 s (1,200 k-points) on 16 vCPUs (AMD EPYC).", "r²SCAN+rVV10 single point (10 atoms, 288 k-points): 19 s on 16 vCPUs (AMD EPYC).", "Together these used 18 vCPU-minutes."]}}